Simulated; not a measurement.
{"formula": "Ba6SrZr(BO3)6", "space_group": "R-3", "property": "point defect", "of": {"defect": "N on O's site", "site": ["O", "18f", 0.0423, 0.1517, 0.3822]}, "method": {"name": "r²SCAN supercell at one k-point, searched from several starting structures in PBEsol, relaxed in VASP, given its energies by single points in our DFT code, corrected for its size, and set against HSE06's band edges", "program": "VASP 6.6.1 for the supercells' structures, with our DFT code for their energies, our DFT code for the band edges and the permittivity, and pydefect 0.10.1 for the correction", "known_error": "Twenty-four acceptors' levels were 0.26 eV from measured ones on average, and mostly too deep; formation energies were 0.5 eV off for Schottky and Frenkel pairs, nearly all in halides, and a like calculation of neutral oxygen vacancies was 0.8 eV off. All those tests but the oxygen vacancies' had VASP's energies for the supercells, and not our DFT code's. The cells weren't relaxed again in our DFT code, which would usually change the energies only slightly. A capture's relaxation and emission peak are more sensitive to that."}, "notes": ["The remaining notes are on the crystal's structure and ground state.", "The gap in r²SCAN is typically 20 to 30% too narrow, by our tests."], "caution": "Some of these results are doubtful; see the notes after them.", "values": {"host_band_gap_eV": 5.88, "stable_charges": [1, 0, -1], "transition_levels": [{"charges": "+1/0", "above_valence_band_eV": null, "below_conduction_band_eV": null}, {"charges": "0/-1", "above_valence_band_eV": 2.17, "below_conduction_band_eV": 3.71}], "formation_energy_with_fermi_level_at_valence_band_top_eV": {"+1": null, "0": 2.39, "-1": 4.56}, "formation_energy_with_fermi_level_in_mid_gap_eV": 1.62, "growth_for_these_energies": {"favours_the_defect": "most", "chemical_potentials_from_elements_at_0_K_eV": {"N": -1.03, "O": -3.66}, "in_equilibrium_with": ["N₂ gas at 1000 K and 1 bar", "solid BN from the Materials Project", "solid Ba₃(BO₃)₂ from our own calculations", "solid BaZrO₃ from the Materials Project", "solid Ba₂Sr(BO₃)₂ from OQMD"]}, "unpaired_electrons": {"+1": null, "0": 1, "-1": 0}, "capture_of_a_carrier": {"charge_before": 0, "captures": "electron", "zero_phonon_line_eV": 3.71, "relaxation_energy_eV": 1.33, "mean_phonon_energy_meV": 73, "huang_rhys_factor": null, "classical_barrier_to_nonradiative_capture_eV": null, "emission_peak_if_radiative_eV": 2.38, "emission_width_at_300_K_eV": 0.78}}, "structure": {"cell": {"a": 12.982, "c": 9.627}, "sites": [["Ba", "18f", 0.0371, 0.4678, 0.3092], ["Sr", "3a", 0, 0, 0], ["Zr", "3b", 0, 0, 0.5], ["B", "18f", 0.0596, 0.1925, 0.2433], ["O", "18f", 0.0092, 0.2575, 0.1995], ["O", "18f", 0.0377, 0.8692, 0.1605], ["O", "18f", 0.0423, 0.1517, 0.3822]], "relaxed_in": "r²SCAN", "starting_structure": "a calculated one from the Materials Cloud three-dimensional crystals database, as copied in the data set Massive Atomic Diversity"}, "ground_state": {"method": "r²SCAN", "program": "our DFT code", "energy_above_hull_meV_per_atom": 0, "magnetic_order": "none"}, "notes_on_the_results": {"notes": ["Charges from +1 to −1 were calculated, in a supercell of 64 atoms whose images lie 9.9 Å apart. There, at one mean-value k-point, away from Γ, VASP relaxed eleven defect structures with PBEsol, and then, with r²SCAN, the best at each charge that the defect held. A relaxation stops, often at its first step in the second functional, once it is predicted to gain under 4 meV more in the first or 8 meV in the second, and that gain is counted. One that runs out of steps may have up to 50 meV left. The size correction (after Kumagai and Oba) uses a static permittivity of 11.6 to 12.1 by axis. Of three sites it is on the one that is lowest at a charge of −1, by 0.75 and 0.97 eV in PBEsol. Its other charges were started only there, and on another site its levels may differ.", "Aligned by the mean electrostatic potential, HSE06's valence-band top lies 0.82 eV below r²SCAN's, and its conduction-band bottom 0.39 eV above r²SCAN's, whose gap is 4.66 eV with the supercell's settings. Unless it is said below, a deep level stays put while those edges move, so its depth changes by that edge's shift.", "The formation energies and levels are from single points in our DFT code with r²SCAN, at the same k-point, on the structures that VASP relaxed: the perfect cell's and the defect's at charges of +1, 0 and −1. The elements' energies are our DFT code's too, as the chemical potentials are. The structures, the spins, the orbitals that decide which states count and the relaxation that follows a capture are VASP's. So are r²SCAN's own gap and band edges above, and the energy by which the perfect crystal traps a carrier, which therefore compares only roughly with the energies here.", "At a charge of −1, it has 1 B at 1.44 Å and 1 Zr at 1.98 Å, where O had 1 B at 1.41 Å and 1 Zr at 2.09 Å. At a charge of 0, with one unpaired electron and 70% of the atoms' spin on one N, it has 1 B at 1.44 Å and 1 Zr at 2.18 Å, where O had 1 B at 1.41 Å and 1 Zr at 2.09 Å. At a charge of +1, it has 1 B at 1.40 Å, 1 O at 1.69 Å and 1 Zr at 2.28 Å, where O had 1 B at 1.41 Å and 1 Zr at 2.09 Å, and lies 0.3 Å off the site.", "At a charge of 0 the defect can capture an electron from the conduction-band bottom, which frees 3.71 eV. The atoms then move, by 2.6 amu^½ Å in mass-weighted distance, and give 1.33 eV to phonons, so the emission peaks at 2.38 eV. Of that relaxation, 0.46 eV is the correction for the cell's size, mostly for the ions' polarisation beyond it. The motion and its forces are only those within the cell. By the forces that set off that motion, the phonons' mean energy is 73 meV. That makes the band 0.73 eV wide at half its height in the cold, and 0.78 eV at 300 K. The classical barrier to capture and the Huang–Rhys factor are too sensitive to the small forces that were left on the initial structure to be given. Any error in HSE06's gap passes into these energies. Stiff modes rule the phonons' mean energy, so a Huang–Rhys factor made from it would be a lower bound. The electron is taken from its band's edge, though by this method it first traps itself in this crystal, by 1.08 eV, which would lower the zero-phonon line by as much. In our tests in GaN, this method's emission peaks were 0.15 to 0.9 eV too low.", "N₂ and O₂ are taken as no richer than at 1000 K and 1 bar, and all else is at 0 K. With the Fermi level less than 1.32 eV below the conduction-band bottom its energy is below zero, so it would form until it had pushed the Fermi level back.", "The level (+1/0) lies inside r²SCAN's own valence band, and would leave the gap if it moved with that edge to HSE06's. By this method, the last hole at a charge of +1 is bound hardly more deeply, if at all, than one that traps itself in the perfect crystal, which gains 0.92 eV with its self-interaction avoided. So it may belong or pass to the host, and that charge may not be stable. Only the nearest neighbours are listed, so longer bonds may be left out. HSE06 often makes so wide a gap too narrow, by a few tenths of an eV or, in the widest, by over 2 eV, so levels may lie further from one edge or both than is given, and one just inside the true gap may be missed. The edges' error also passes into the formation energies of charged states, and of those with a shallow or localised carrier.", "With two or more holes, this defect may have a lower structure than the search found, since the atoms around it can then bond or move in more ways than were tried. So the values that this is likeliest to change aren't given, and the others are for the structures that were found."]}, "run_times": {"this_property": ["Our DFT code, r²SCAN single point, 5 runs: from 8 s (32 atoms, 3×3×3 k-mesh) to 50 s (64 atoms, 1 k-point, spin-polarised) on 4 vCPUs, summing to 2.3 min.", "Our DFT code, HSE06 single point with band energies (32 atoms, 3×3×3 k-mesh, bands at 2 k-points): 2.4 min on 16 vCPUs (AMD EPYC).", "Our DFT code, r²SCAN single point with band energies (32 atoms, 54 k-points, bands at 4 k-points): 21 s on 4 vCPUs (Intel Xeon 6975P-C).", "Our DFT code, r²SCAN DFPT Γ-point phonons, permittivity and Born charges with their ground state (32 atoms, 3×3×3 k-mesh, further k-points of its own for the field's response): 65 s on 16 vCPUs (AMD EPYC).", "pydefect, finite-size charge corrections, 12 runs: 2 to 3 s each on 4 vCPUs (AMD EPYC), summing to 27 s.", "Its runs, timed or not, include those on the perfect crystal, and any on an element, but not those behind its hull of competing phases."]}}